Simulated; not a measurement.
{"formula": "Ni2Ru", "space_group": "C2/m", "property": "magnetocrystalline anisotropy and orbital moments", "method": {"name": "r²SCAN with spin–orbit coupling, in the projected form, by second variation, summed by tetrahedra, without the spins' canting", "program": "dft", "known_error": "On 20 ferromagnetic metals in our tests, given their measured structures and orders, it had the measured easy direction for 16 and the anisotropy constant within a factor of two for 10, but another order can reverse its sign. r²SCAN has no unique form for spins that can tilt. On 60 random magnets with small cells, in the DFT code but with smearing, older PAW data and coarser k-meshes, the spin–orbit part in its multicollinear form, which we trust less, differed from the projected form's by a median of 21%, and had the other sign for 6."}, "notes": ["The anisotropy field is 2K/M, the magnetic hardness is √(K/μ₀M²), and the bound on the energy product is for a coercivity as large as that field.", "The anisotropy is for 0 K, and includes the dipolar energy. We haven't tested the orbital moments against measurements.", "An element's sites are numbered as they come in the structure.", "The remaining notes are on the crystal's structure and ground state.", "r²SCAN can give a metal moments that are too large, or that the real one lacks, and can choose the wrong order."], "caution": "Some of these results are doubtful; see the notes after them.", "structure": {"cell": {"a": 8.08, "b": 3.583, "c": 5.081, "beta": 108.68}, "sites": [["Ni", "4i", 0.0011, 0, 0.2599], ["Ni", "4i", 0.3321, 0, 0.4244], ["Ru", "4i", 0.3344, 0, 0.9239]], "relaxed_in": "r²SCAN", "starting_structure": "a calculated one from the Alexandria database"}, "values": {"anisotropy_constant_MJ_per_m3": 0.14, "anisotropy_energy_meV_per_magnetic_atom": 0.016, "easy_axis": "[0.28 0 1]", "hard_axis": "b", "direction_is_clear_of_the_k_point_error": true, "anisotropy_field_T": 0.81, "magnetic_hardness_parameter": 0.95, "bound_on_the_energy_product_kJ_per_m3": 40, "spin_magnetisation_T": 0.45, "orbital_moments_μB": {"spins along [0.28 0 1]": {"Ni1": 0.034, "Ni2": 0.054, "Ru": 0.001}, "spins along [4 0 −1]": {"Ni1": 0.043, "Ni2": 0.04, "Ru": -0.006}}}, "ground_state": {"method": "r²SCAN", "program": "dft", "energy_above_hull_meV_per_atom": 107, "magnetic_order": "ferromagnetic"}, "notes_on_the_results": {"notes": ["Spin–orbit coupling is added to the collinear state by second variation. In r²SCAN the spin moments within atomic spheres are Ni1 0.60, Ni2 0.63, Ru 0.20 μB.", "The easiest direction is [0.28 0 1]. Spins along [4 0 −1] cost 0.0156 meV per magnetic atom more, and along b, the hardest, 0.0414. The barrier between the first two is K = 0.143 MJ/m³, to within about 0.027 from the k-points and how they are summed.", "In meV per magnetic atom, the energy along [4 0 −1] less that along [0.28 0 1] is made of +0.0103 from spin–orbit coupling in second variation with smearing, +0.0059 from removing the smearing and −0.0006 from the dipolar fields between the atoms (without a sample's shape). Half the change in each element's spin–orbit energy is Ni +0.0481, Ru −0.0369. That splits what two elements cause together equally between them, and would add up to the first part if second order were exact. The shares leave out what removing the smearing adds, so they are at best a rough guide to which element causes the anisotropy.", "Orbital moments are means over a site's atoms, projected on orthogonalised (Löwdin) atomic orbitals, in second variation, and positive where parallel to the atom's spin.", "The elements' parts nearly cancel, so second variation may be far off a self-consistent result.", "The dipolar part is summed over the spin density of the run without spin–orbit coupling. It leaves out each atom's field on itself, taking an atom to be all the points that lie nearest to it.", "In its projected form, r²SCAN sees the spin density only along the direction that is being tested, so a tilt of the spins away from that direction has no exchange field. Symmetry lets the spins cant when they lie along some of these directions. The projected form leaves out the energy of that canting, which can exceed the whole anisotropy, and reverse its sign.", "The finest k-mesh has 15,552 points. The directions' energies are summed on it by tetrahedra, which have no smearing but converge more slowly with the k-mesh. The density, the spin and orbital moments and the elements' shares have a Gaussian smearing of 0.1 eV. The PAW data and the cutoff, of 528 eV, are the defaults of the DFT code."]}, "run_times": {"this_property": ["r²SCAN single point (6 atoms, 576 k-points, spin-polarised): 74 s on 4 vCPUs (Intel Xeon).", "NumPy and SciPy, dipolar sum over the spin density: 6 s on 4 vCPUs (Intel Xeon).", "r²SCAN single point with force-theorem magnetic anisotropy, continued from the converged state, 2 runs (6 atoms, 576 k-points, spin-polarised): 9.7 min (4,608-point k-mesh for the non-self-consistent bands) and 23 min (15,552-point k-mesh for the non-self-consistent bands) on 4 vCPUs (Intel Xeon).", "Together these used 2.3 vCPU-hours."]}}